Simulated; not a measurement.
{"formula": "Cs2RbTl3I6", "space_group": "C2/m", "property": "orbital make-up of the electronic states", "method": {"name": "r²SCAN+rVV10, with Löwdin's projections of the states", "program": "our DFT code", "known_error": "In our tests on 61 crystals, our DFT code and VASP agreed within 0.05 eV on a centre and 1 point on a share nine times in ten, but another choice of orbitals often changes a share by 10 to 60% of itself, and typically moves a centre by 0.1 eV, or by 0.3 for an early metal's d and 0.7 for a metal's p."}, "notes": ["Our DFT code projects the states on free atoms' orbitals, made orthogonal by Löwdin's method, and our own script averages over energy, so counts and shares are approximate.", "A shell's centre is the mean energy of the middle 80% of its filled states, over all its element's atoms, and its marks are the means around their 10% and 90% points. Its count includes its share of the bonds, so a formally empty shell has one too.", "Energies are from the valence-band top, and states are counted down to −17 eV. A shell may have gaps between its marks, so its centre is a mean and needn't be a level. Weight in a distant band can pull a mark far out, and the centre too.", "The shares of the highest filled and the lowest empty state are means over any states that are degenerate with them. Those within 0.3 eV can differ, since a flatter band nearby can outweigh that state.", "The rest of the states lies in shells that aren't named, such as most elements' outer s, or in no orbital, as between the atoms. Most metals' empty p shells aren't projected on, so their neighbours' counts and shares take in part of that weight.", "The empty d shell of Cs isn't projected on, so the other atoms' shares take in part of that weight.", "These states are calculated without spin–orbit coupling, which would split Cs 5p, I 5p, Rb 4p and Tl 6p.", "The remaining notes are on the crystal's structure and ground state.", "Without spin–orbit coupling, the gap in r²SCAN+rVV10 of a halide of Tl or Pb is typically about 10% too narrow.", "With spin–orbit coupling a gap in r²SCAN+rVV10 is usually too narrow, so it needn't be nearer the real one than the gap without."], "values": {"filled_shells": {"Cs 5p": {"electrons_per_atom": 6.0, "centre_eV": -7.37, "lower_mark_eV": -7.4, "upper_mark_eV": -7.3}, "Rb 4p": {"electrons_per_atom": 6.0, "centre_eV": -9.98, "lower_mark_eV": -10.1, "upper_mark_eV": -9.9}, "Tl 6s": {"electrons_per_atom": 2.0, "centre_eV": -3.62, "lower_mark_eV": -4.3, "upper_mark_eV": -0.1}, "Tl 6p": {"electrons_per_atom": 0.9, "centre_eV": null, "lower_mark_eV": null, "upper_mark_eV": -1.0}, "I 5p": {"electrons_per_atom": 5.5, "centre_eV": -0.97, "lower_mark_eV": -2.0, "upper_mark_eV": -0.3}}, "shares_within_0.3_eV_of_the_valence_band_top_percent": {"I 5p": 76, "Tl 6s": 21, "the rest": 3}, "shares_within_0.3_eV_of_the_conduction_band_bottom_percent": {"Tl 6p": 72, "I 5p": 2, "the rest": 26}, "shares_of_the_highest_filled_state_percent": {"I 5p": 76, "Tl 6s": 22, "the rest": 2}, "shares_of_the_lowest_empty_state_percent": {"Tl 6p": 68, "the rest": 32}}, "structure": {"cell": {"a": 22.367, "b": 5.109, "c": 10.299, "beta": 103.47}, "sites": [["Cs", "4i", 0.3341, 0, 0.6694], ["Rb", "2a", 0, 0, 0], ["Tl", "2c", 0, 0, 0.5], ["Tl", "4i", 0.3322, 0, 0.1664], ["I", "4i", 0.1605, 0, 0.5965], ["I", "4i", 0.1675, 0, 0.0636], ["I", "4i", 0.4927, 0, 0.2538]], "relaxed_in": "r²SCAN+rVV10", "starting_structure": "a calculated one from the Alexandria database"}, "ground_state": {"method": "r²SCAN+rVV10", "program": "our DFT code", "energy_above_hull_meV_per_atom": 37, "magnetic_order": "none"}, "notes_on_the_results": {"notes": ["Part of Tl 6p lies far down, among the s bands, which pull its lower mark down to −11.3 eV, and can pull its centre too, which comes out at −2.71 eV, so neither is given as a value.", "The highest energy at which Cs 5p holds most of the states is −7.25 eV, and the next band begins 2.90 eV above that. Rb 4p nowhere holds most of the states, so it has no band of its own."]}, "run_times": {"this_property": ["Our DFT code, r²SCAN+rVV10 single point with density of states (12 atoms, 75 k-points, 726-point k-mesh for the density of states): 53 s on 16 vCPUs (AMD EPYC)."]}}